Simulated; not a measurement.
{"material": "amorphous B₅₆Si₄₄ oxide", "family": "silicate glasses and oxynitrides", "design": {"base": "Si", "second": "B", "second_percent": 56, "third": null, "third_percent": 0, "fourth": null, "fourth_percent": 0, "nitrogen": 0}, "nominal_atomic_percent": {"B": 20.59, "O": 63.24, "Si": 16.18}, "method": "The learned potential PET-MAD-S 1.6 cooled 6 melts of about 99 atoms (starting temperature 4100 to 4500 K) at 110 to 120 K/ps, with its pressure corrected to DFT's, to 45% of their starting temperature, and then to 300 K in a few ps. r²SCAN+rVV10 then relaxed each glass's atoms and volume at 0 K. Springs kept the hot anions from pairing. So fast a quench leaves more disorder than a real glass has, and the composition may really crystallise or unmix. VASP then calculated the cells in r²SCAN+rVV10 at one k-point, without spin. A cell counts as relaxed if no force is over 0.15 eV/Å. A learned potential proposes how the ions follow a strain or a field, and directions in which it slides are pinned. That can leave one cell's modulus a fifth too high. The moduli are Voigt's averages, an upper bound. Neighbours are counted within 1.32 times the cation's usual distance to its three nearest anions, and their means are over the cations. The mean bond length averages each kind of bond's median. The formation energy is from the elements' crystals and molecules, whose runs had their own cutoff and k-meshes, with no correction. The electrons' responses are plain r²SCAN's. The spectrum is of independent electrons on a finer mesh, with the empty bands raised by HSE06's shift. Tauc's line is fitted where α is 30,000 to 200,000 per cm, and no gap is given where it ends well below the cells' lowest transitions. The index is at 633 nm, from ε∞ in a finite field, with that spectrum's dispersion.", "check_against_measurements": {"summary": "Against measurements on dense films and bulk glasses of oxides and oxynitrides, this method's mean error, and its root-mean-square error in a change, were: density 1% low and 5% (45 cases); Young's modulus 18% low and 21% (29 cases); index 1% high and 3% (34 cases); dielectric constant κ 3% low and 37% (76 cases); Tauc gap 13% low and 23% (31 cases, and 1 with no value). Over amorphous materials of all sorts, they were 1% high and 2% for 50 bond lengths, and 1% high and 13% for 53 coordination numbers. No formation energy or thermal conductivity was compared.", "properties": {"density": {"bar": "met", "least_change_taken_as_resolved": "12%"}, "Young's modulus": {"bar": "missed, with an error in a change of 21% (23% among films), against a bar of 11% and 64% for predicting no change", "least_change_taken_as_resolved": "26%"}, "refractive index": {"bar": "missed, with an error in a change of 4.1% among films, against a bar of 3.5% and 19% for predicting no change", "least_change_taken_as_resolved": "7%"}, "dielectric constant κ": {"bar": "missed, with an error in a change of 37% (45% among films), against a bar of 15% and 90% for predicting no change", "least_change_taken_as_resolved": "57%"}, "Tauc gap": {"bar": "missed, with an error in a change of 23%, against a bar of 9% and 39% for predicting no change", "least_change_taken_as_resolved": "26%"}, "mean bond length": {"bar": "missed, with an error in a change of 2.7% among films, against a bar of 2% and 22% for predicting no change", "least_change_taken_as_resolved": "4%"}, "mean coordination number": {"bar": "missed, with an error in a change of 13% (15% among films), against a bar of 10% and 69% for predicting no change", "least_change_taken_as_resolved": "17%"}}}, "density_g_per_cm3": {"mean": 2.061, "standard_error": 0.046, "cells": 6}, "youngs_modulus_gpa": {"mean": 39.822, "standard_error": 3.876, "cells": 6}, "refractive_index": {"mean": 1.471, "standard_error": 0.016, "cells": 4}, "static_dielectric_constant": {"mean": 3.637, "standard_error": 0.149, "cells": 4}, "tauc_gap_ev": {"mean": 8.255, "standard_error": 0.044, "cells": 4}, "mean_coordination": {"mean": 3.436, "standard_error": 0.015, "cells": 6}, "mean_bond_length_angstrom": {"mean": 1.495, "standard_error": 0.001, "cells": 6}, "formation_energy_ev_per_atom": {"mean": -2.728, "standard_error": 0.004, "cells": 6}, "reuss_lower_bound_on_youngs_modulus_gpa": 28.695, "neighbours": {"B": {"O": {"number": 2.992, "median_distance_angstrom": 1.367}}, "O": {"B": {"number": 0.973, "median_distance_angstrom": 1.367}, "Si": {"number": 1.024, "median_distance_angstrom": 1.617}}, "Si": {"O": {"number": 4.0, "median_distance_angstrom": 1.617}}}, "spectrum": {"note": "Near and below the gap it includes the defect states that so fast a quench leaves.", "photon_energy_ev": [7.3, 7.8, 8.3, 8.8, 9.3, 9.8, 10.3, 10.8, 11.3], "epsilon_2": [0.0, 0.003, 0.024, 0.208, 0.709, 1.349, 1.644, 1.717, 1.788]}, "notes_on_the_results": {"remarks": ["HSE06's highest filled and lowest empty levels at Γ, which may be a defect's, lie 7.36, 7.47, 7.51, 7.48 eV apart in the cells. It puts the six levels on each side of the gap 1.16 eV further apart, on average, than r²SCAN does.", "Tauc's line is fitted to the cells' mean r²SCAN spectrum of independent electrons, raised by that much, where α is 30,000 to 200,000 cm⁻¹. α first reaches 10,000 cm⁻¹ at 8.45 eV and 100,000 cm⁻¹ at 9.05 eV.", "The cells' own indices are 1.514, 1.448, 1.445, 1.476, and those cells' mean density is 2.064 g/cm³."]}, "run_times": ["melt and quench on the learned potential PET-MAD-S 1.6, 6 runs (98 to 103 atoms): 3,578 to 7,460 s each on 4 vCPUs (AMD EPYC, Intel Xeon).", "r²SCAN+rVV10 relaxation in VASP, 6 runs (98 to 103 atoms): 198 to 1,278 s each on 16 vCPUs (AMD EPYC, Intel Xeon).", "r²SCAN response to a field in VASP, 4 runs (98 to 103 atoms): 693 to 1,843 s each on 16 vCPUs (AMD EPYC, Intel Xeon).", "r²SCAN+rVV10 force constants in VASP, 4 runs (98 to 103 atoms): 379 to 699 s each on 16 vCPUs (AMD EPYC, Intel Xeon).", "r²SCAN+rVV10 elastic constants in VASP, 6 runs (98 to 103 atoms): 739 to 949 s each on 16 vCPUs (AMD EPYC, Intel Xeon).", "HSE06 levels in VASP, 4 runs (98 to 103 atoms): 91 to 173 s each on 16 vCPUs (AMD EPYC, Intel Xeon).", "r²SCAN optical spectrum in VASP, 4 runs (98 to 103 atoms): 321 to 542 s each on 16 vCPUs (AMD EPYC, Intel Xeon).", "r²SCAN response to a field in VASP (again, by damped steps, as the Born charges had missed their sum rule), 2 runs (98 atoms): 947 to 1,131 s each on 16 vCPUs (AMD EPYC, Intel Xeon)."]}